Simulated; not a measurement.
{"formula": "Y2Co4GaGe3", "space_group": "P-4m2", "property": "Bader charges", "method": {"name": "r²SCAN, with Bader's analysis of the density", "program": "our DFT code", "known_error": "In our tests on over 100 crystals, our DFT code's and VASP's mean charges of an element differed by 0.01 e in the median, and by about 0.3 e at most, in perchlorates, where our DFT code's match a calculation with all the electrons."}, "notes": ["Sites are numbered by element in the order of the structure's list, and are given only where an element's atoms differ by 0.05 e or more.", "A Bader charge is not an oxidation state: in a salt it's usually smaller, and in an alloy it also counts how the atoms share the space.", "Our own script averages the atoms' charges, and gives any maximum of the density on a bond between two like atoms of a non-metal or metalloid to those atoms.", "Electrons between the atoms, as in an electride, count as an atom's unless the density has a maximum there.", "The remaining notes are on the crystal's structure and ground state.", "r²SCAN puts the magnetic metals Cr, Fe and Co too low in energy beside many of their compounds, so one that has been made can seem unstable, most of all where that element is among its competing phases.", "r²SCAN can give a metal moments that are too large, or that the real one lacks, and can choose the wrong order."], "caution": "The crystal's structure or ground state is in some doubt; see the notes after the results.", "structure": {"cell": {"a": 4.009, "c": 9.838}, "sites": [["Y", "2g", 0, 0.5, 0.253], ["Co", "1a", 0, 0, 0], ["Co", "1b", 0.5, 0.5, 0], ["Co", "2g", 0, 0.5, 0.6307], ["Ga", "1c", 0.5, 0.5, 0.5], ["Ge", "1d", 0, 0, 0.5], ["Ge", "2g", 0, 0.5, 0.8677]], "relaxed_in": "r²SCAN", "starting_structure": "a calculated one from the Alexandria database"}, "values": {"mean_charges_e": {"Y": 1.74, "Co": -0.44, "Ga": -0.04, "Ge": -0.57}, "charges_of_unlike_sites_e": {"Co1": -0.2, "Co2": -0.2, "Co3": -0.67, "Ge1": -0.41, "Ge2": -0.65}, "mean_basin_volumes_Å3": {"Y": 14.9, "Co": 14.7, "Ga": 15.0, "Ge": 18.2}}, "ground_state": {"method": "r²SCAN", "program": "our DFT code", "energy_above_hull_meV_per_atom": 69, "magnetic_order": "antiferromagnetic"}, "notes_on_the_results": {"notes": ["The remaining notes are on the crystal's structure and ground state.", "In its magnetic order, a distortion strains the crystal by up to 0.5% and shifts atoms by up to 0.02 Å, which is averaged out in the structure that is given."]}, "run_times": {"this_property": ["Our DFT code, r²SCAN single point with Bader charges (20 atoms, 294 k-points, spin-polarised): 6.1 min on 16 vCPUs (AMD EPYC)."]}}